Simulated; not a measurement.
{"material": "amorphous SiO₂/largely crystalline HfO₂ with an oxide layer of 75% Ga and 25% Sc", "family": "dipole layers between amorphous silica and largely crystalline hafnia", "design": {"dopant": "Sc", "codopant": "Ga", "share": 75}, "added_cations_1e14_per_cm2": {"Ga": 5.44, "Sc": 1.81}, "method": "Learned potentials made this structure. NEP89 quenched the two films, and PET-MAD relaxed them, and then, with every mass set to 25 u, melted the middle of the stack at 5000 K, held it at 3200 K for 4.5 ps, cooled it to 1400 K in 9 ps and then to 100 K, and relaxed it. r²SCAN at 500 eV (PAW, Γ point, dipole correction) then relaxed it for up to 12 steps, towards 0.12 eV/Å. Atoms tagged 0 stayed where the potentials put them, and those tagged 2 moved as one body. The undoped stacks' and crystalline oxides' values were calculated beforehand in the DFT code, with the same PAW files. A threshold shift is the vacuum step of a blank, which is the same stack with a layer of HfO₂, less this stack's.", "check_against_measurements": "This method missed its check: for six elements, differences between mean shifts were 0.32 V off, where 0.25 was allowed and predicting no change gives 0.44. That supports a large change's direction, and not its size. The other quantities are unchecked. No measured shift was compared for Ga. Measured with Sc alone, in other stacks: −0.05 V for a whole film of its oxide, with fixed charge taken out (Adachi et al., ECS Transactions 11(4), 157, 2007).", "limits": "There is no silicon channel, gate metal or fixed charge, and the layer was put at the interface by hand. The potentials have no explicit long-range electrostatics. PET-MAD's energies favour large dipoles more than r²SCAN's do, so it probably exaggerates differences between layers. The slab's free faces can set its gap. The melt's height is fixed by an assumed volume for each oxide, which the added thickness mostly repeats.", "note": "This is one small glass. Its step scatters from glass to glass by 0.6 to 1.2 V, depending on the layer, so only the mean of many is a prediction. A state's shares are as the DFT code divides it among the atoms, and another division would give other shares.", "zero_of_the_shifts": "The blank only adds HfO₂ to HfO₂, which should shift nothing, yet its vacuum step lies 0.26 ± 0.05 V from that of the stack with no layer, for an unknown cause. So the zero of these shifts is unsure by about that much, and those from the blank were mostly more negative than the measured ones.", "threshold_shift_of_all_cells_V": {"mean": 0.043, "standard_error": 0.068, "cells": 127, "mean_from_the_stack_with_no_layer": 0.308}, "r2SCAN": {"vacuum_step_hafnia_less_silica_eV": -1.834, "slab_gap_eV": 4.131, "highest_filled_state_shares": {"Si": 0.01, "O": 0.95, "Hf": 0.02, "Ga": 0.02, "Sc": 0.0}, "lowest_empty_state_shares": {"Si": 0.02, "O": 0.49, "Hf": 0.27, "Ga": 0.16, "Sc": 0.06}, "threshold_shift_V": -0.007, "largest_force_left_eV_per_angstrom": 0.095, "dopants": {"Ga": {"effective_coordination_number": 4.35, "oxygen_bond_angstrom": 1.891, "share_of_its_oxygens_on_Si": 0.48, "share_of_its_oxygens_on_Hf": 0.52}, "Sc": {"effective_coordination_number": 4.7, "oxygen_bond_angstrom": 2.097, "share_of_its_oxygens_on_Si": 0.4, "share_of_its_oxygens_on_Hf": 0.7}}, "Si_O_Si_bridges": 40, "oxygens_on_one_Si": 16, "O_O_bonds": 0}, "structure_from_the_learned_potentials": {"cell_angstrom": [10.5, 10.5, 29.0], "elements": "Si O O O O Si Si O O O Si O Si O O Si Si O Si Si O O O O O O O Si O O Si O O O O O O O Si O Si Si O O Si O Si O O O O Si O O O O Si O O O Si O O Si O O Si O O Si Si Si O O O O Hf O O Hf Hf O O O O O Hf O O O O O Hf O O O Hf O O O O O O Hf O O Hf Hf Hf O O O O O Hf O O Hf Hf Hf O O Hf O O Hf O O O O Hf Hf O O Hf O Hf O Hf Hf O Hf Hf O Ga Sc O O O Ga O O O Ga Ga O Ga O O O Ga O O Sc", "tags": "11111010010010001101010101001101001111001001101010010010000111100101101111211121121112111212112221221111212212122111111222222121212211222212222211111111111111111111", "positions_angstrom": [[6.498, 5.545, 13.028], [6.782, 9.353, 12.524], [1.57, 10.473, 9.932], [0.28, 10.389, 12.845], [6.707, 6.116, 14.518], [1.683, 9.349, 6.117], [9.114, 7.008, 9.75], [3.358, 4.165, 8.713], [4.925, 0.256, 5.875], [8.38, 8.276, 10.473], [9.61, 0.079, 6.302], [5.833, 0.377, 8.342], [6.558, 2.497, 12.538], [0.012, 7.313, 8.994], [5.95, 8.423, 5.546], [5.747, 9.278, 8.612], [8.573, 2.394, 10.209], [3.512, 1.845, 10.019], [7.364, 8.308, 6.39], [0.08, 1.387, 12.286], [2.105, 6.207, 7.961], [9.006, 2.537, 19.02], [8.967, 1.576, 6.124], [3.627, 10.187, 19.687], [4.511, 8.769, 7.666], [2.647, 5.941, 12.839], [7.072, 8.589, 7.973], [4.584, 9.181, 6.072], [3.496, 2.136, 19.877], [5.025, 2.085, 12.652], [1.116, 0.447, 8.423], [9.487, 1.319, 11.07], [8.209, 4.13, 6.814], [3.106, 8.949, 5.394], [10.152, 2.597, 16.393], [0.394, 4.582, 12.46], [9.494, 3.719, 10.314], [5.542, 8.95, 10.131], [8.014, 2.541, 7.046], [8.266, 6.064, 8.714], [10.046, 9.41, 13.906], [0.682, 6.831, 7.589], [0.907, 7.991, 6.511], [3.508, 0.07, 11.938], [7.874, 8.147, 12.024], [1.533, 2.036, 8.408], [3.855, 8.912, 18.614], [8.243, 2.182, 8.618], [1.348, 4.954, 10.083], [2.145, 10.183, 7.429], [6.48, 2.259, 6.638], [2.55, 0.889, 10.896], [10.131, 0.107, 7.859], [10.202, 5.732, 6.933], [7.048, 3.989, 13.03], [7.892, 6.78, 6.22], [8.597, 5.654, 7.164], [3.987, 2.076, 7.448], [8.492, 9.428, 5.982], [9.623, 6.158, 11.014], [0.003, 4.822, 10.932], [3.571, 6.348, 10.305], [7.157, 2.377, 11.02], [5.31, 1.259, 7.079], [0.48, 10.253, 5.423], [3.813, 9.952, 14.621], [3.064, 2.584, 8.646], [1.517, 1.855, 11.716], [5.09, 5.386, 12.26], [2.675, 5.5, 9.281], [3.88, 6.412, 11.916], [0.086, 4.035, 13.906], [8.8, 10.08, 17.718], [8.675, 7.756, 16.393], [1.856, 9.092, 21.792], [3.642, 9.425, 17.101], [3.272, 3.625, 18.563], [9.09, 8.372, 13.079], [8.854, 9.092, 21.79], [2.813, 5.573, 14.738], [1.594, 6.347, 19.41], [3.606, 8.766, 23.605], [6.723, 6.574, 17.488], [9.116, 5.235, 17.67], [7.951, 8.127, 19.315], [1.852, 1.119, 21.59], [8.94, 0.675, 19.417], [10.458, 5.083, 19.973], [3.573, 5.226, 19.942], [5.355, 3.84, 21.79], [4.427, 4.526, 14.923], [8.856, 3.844, 21.794], [5.316, 1.132, 19.414], [0.567, 8.652, 14.893], [3.605, 1.073, 23.545], [0.104, 6.325, 23.555], [3.607, 10.205, 22.074], [5.826, 10.466, 17.834], [7.106, 6.324, 23.55], [1.856, 3.844, 21.789], [4.612, 4.971, 17.659], [7.09, 5.303, 19.905], [2.674, 7.24, 15.692], [5.24, 3.389, 16.283], [0.108, 3.514, 23.604], [2.779, 7.814, 18.99], [5.355, 7.62, 23.18], [0.104, 10.207, 22.075], [7.944, 5.854, 16.033], [7.104, 3.514, 23.606], [1.365, 2.289, 18.452], [0.104, 8.768, 23.604], [8.853, 1.12, 21.594], [0.077, 7.458, 18.652], [10.309, 3.71, 18.165], [6.498, 9.42, 15.58], [1.286, 10.336, 16.634], [7.132, 8.718, 17.602], [8.803, 6.399, 19.388], [8.854, 7.62, 23.181], [8.856, 6.371, 21.596], [3.607, 6.324, 23.552], [5.355, 2.368, 23.18], [5.353, 1.119, 21.594], [0.105, 1.074, 23.547], [1.532, 1.776, 16.17], [7.103, 8.765, 23.605], [10.13, 2.437, 13.533], [5.353, 6.367, 21.597], [5.408, 2.716, 18.306], [8.855, 2.369, 23.18], [1.854, 7.621, 23.184], [9.253, 4.57, 14.669], [7.083, 0.248, 20.018], [0.106, 4.959, 22.081], [5.356, 9.09, 21.788], [3.606, 4.958, 22.079], [7.106, 1.073, 23.551], [5.421, 6.084, 19.117], [7.106, 4.956, 22.079], [1.854, 6.371, 21.599], [1.855, 2.369, 23.176], [7.106, 10.207, 22.077], [3.605, 3.515, 23.604], [2.423, 9.043, 15.512], [8.519, 2.655, 15.087], [7.26, 6.671, 12.124], [5.277, 8.132, 18.807], [4.253, 7.863, 12.455], [3.883, 1.185, 13.802], [1.317, 4.236, 14.914], [5.159, 1.566, 15.365], [7.39, 1.542, 13.64], [4.899, 9.336, 11.738], [7.308, 10.211, 14.159], [2.232, 1.636, 14.388], [4.978, 10.366, 16.109], [0.304, 0.029, 19.913], [9.042, 10.354, 14.779], [3.215, 2.742, 16.753], [1.913, 1.053, 19.717], [1.658, 4.864, 18.05], [7.228, 3.751, 16.106], [10.254, 8.862, 17.017]]}, "structure_after_r2SCAN": {"cell_angstrom": [10.5, 10.5, 29.0], "elements": "Si O O O O Si Si O O O Si O Si O O Si Si O Si Si O O O O O O O Si O O Si O O O O O O O Si O Si Si O O Si O Si O O O O Si O O O O Si O O O Si O O Si O O Si O O Si Si Si O O O O Hf O O Hf Hf O O O O O Hf O O O O O Hf O O O Hf O O O O O O Hf O O Hf Hf Hf O O O O O Hf O O Hf Hf Hf O O Hf O O Hf O O O O Hf Hf O O Hf O Hf O Hf Hf O Hf Hf O Ga Sc O O O Ga O O O Ga Ga O Ga O O O Ga O O Sc", "tags": "11111010010010001101010101001101001111001001101010010010000111100101101111211121121112111212112221221111212212122111111222222121212211222212222211111111111111111111", "positions_angstrom": [[6.452, 5.336, 12.977], [6.703, 9.163, 12.52], [1.565, 10.426, 9.908], [0.175, 10.193, 12.775], [6.641, 5.86, 14.484], [1.683, 9.349, 6.117], [9.129, 6.969, 9.76], [3.358, 4.165, 8.713], [4.925, 0.256, 5.875], [8.343, 8.185, 10.506], [9.61, 0.079, 6.302], [5.833, 0.377, 8.342], [6.505, 2.286, 12.502], [0.012, 7.313, 8.994], [5.95, 8.423, 5.546], [5.747, 9.278, 8.612], [8.556, 2.31, 10.205], [3.49, 1.817, 10.025], [7.364, 8.308, 6.39], [0.051, 1.202, 12.224], [2.105, 6.207, 7.961], [8.93, 2.088, 18.95], [8.967, 1.576, 6.124], [3.542, 9.737, 19.632], [4.511, 8.769, 7.666], [2.62, 5.773, 12.852], [7.072, 8.589, 7.973], [4.584, 9.181, 6.072], [3.405, 1.676, 19.818], [4.976, 1.869, 12.661], [1.116, 0.447, 8.423], [9.5, 1.203, 10.98], [8.209, 4.13, 6.814], [3.106, 8.949, 5.394], [10.115, 2.265, 16.335], [0.347, 4.458, 12.465], [9.45, 3.653, 10.362], [5.524, 8.906, 10.118], [8.014, 2.541, 7.046], [8.266, 6.064, 8.714], [9.972, 9.239, 13.881], [0.682, 6.831, 7.589], [0.907, 7.991, 6.511], [3.466, -0.087, 11.895], [7.8, 7.972, 12.028], [1.533, 2.036, 8.408], [3.771, 8.478, 18.55], [8.243, 2.182, 8.618], [1.342, 4.904, 10.076], [2.145, 10.183, 7.429], [6.48, 2.259, 6.638], [2.552, 0.815, 10.878], [10.131, 0.107, 7.859], [10.202, 5.732, 6.933], [6.989, 3.784, 12.964], [7.892, 6.78, 6.22], [8.597, 5.654, 7.164], [3.987, 2.076, 7.448], [8.492, 9.428, 5.982], [9.659, 6.11, 11.009], [-0.003, 4.748, 10.932], [3.548, 6.328, 10.329], [7.133, 2.191, 10.993], [5.31, 1.259, 7.079], [0.48, 10.253, 5.423], [3.725, 9.621, 14.579], [3.064, 2.584, 8.646], [1.507, 1.716, 11.745], [5.034, 5.203, 12.224], [2.675, 5.5, 9.281], [3.848, 6.269, 11.94], [0.034, 3.815, 13.866], [8.739, 9.639, 17.69], [8.633, 7.364, 16.354], [1.764, 8.639, 21.74], [3.6, 9.008, 17.042], [3.197, 3.194, 18.531], [8.982, 8.189, 13.12], [8.762, 8.639, 21.738], [2.772, 5.271, 14.72], [1.513, 5.912, 19.358], [3.514, 8.313, 23.552], [6.645, 6.178, 17.447], [9.019, 4.819, 17.629], [7.863, 7.703, 19.277], [1.759, 0.667, 21.538], [8.856, 0.239, 19.378], [10.369, 4.64, 19.922], [3.491, 4.79, 19.902], [5.263, 3.388, 21.738], [4.374, 4.193, 14.921], [8.764, 3.391, 21.741], [5.234, 0.698, 19.359], [0.492, 8.439, 14.828], [3.512, 0.62, 23.492], [0.012, 5.872, 23.503], [3.514, 9.752, 22.022], [5.766, 10.065, 17.773], [7.013, 5.871, 23.498], [1.764, 3.391, 21.736], [4.54, 4.546, 17.626], [6.994, 4.87, 19.854], [2.509, 6.904, 15.72], [5.182, 3.009, 16.24], [0.015, 3.061, 23.551], [2.702, 7.368, 18.909], [5.262, 7.167, 23.128], [0.012, 9.754, 22.022], [7.878, 5.481, 15.976], [7.011, 3.062, 23.553], [1.278, 1.893, 18.436], [0.012, 8.315, 23.551], [8.76, 0.668, 21.541], [-0.011, 7.017, 18.622], [10.219, 3.308, 18.132], [6.482, 9.073, 15.526], [1.24, 9.968, 16.666], [7.058, 8.316, 17.56], [8.706, 5.974, 19.343], [8.762, 7.168, 23.129], [8.764, 5.919, 21.544], [3.514, 5.871, 23.5], [5.262, 1.916, 23.128], [5.26, 0.666, 21.542], [0.012, 0.621, 23.494], [1.467, 1.393, 16.149], [7.011, 8.312, 23.552], [10.079, 2.237, 13.463], [5.26, 5.914, 21.544], [5.323, 2.292, 18.267], [8.763, 1.916, 23.127], [1.762, 7.168, 23.132], [9.2, 4.296, 14.66], [6.996, -0.197, 19.966], [0.013, 4.506, 22.029], [5.264, 8.638, 21.736], [3.514, 4.505, 22.027], [7.013, 0.62, 23.499], [5.34, 5.672, 19.065], [7.013, 4.503, 22.026], [1.761, 5.919, 21.547], [1.763, 1.916, 23.124], [7.014, 9.754, 22.025], [3.512, 3.062, 23.552], [2.341, 8.714, 15.479], [8.504, 2.318, 15.031], [7.216, 6.478, 12.089], [5.197, 7.722, 18.772], [4.264, 7.7, 12.488], [3.824, 0.887, 13.773], [1.279, 3.957, 14.862], [5.123, 1.179, 15.311], [7.346, 1.315, 13.58], [4.856, 9.169, 11.726], [7.247, 9.99, 14.151], [2.158, 1.289, 14.369], [4.923, 9.967, 16.043], [0.218, -0.413, 19.859], [8.99, 10.213, 14.766], [3.154, 2.332, 16.713], [1.821, 0.607, 19.657], [1.58, 4.44, 18.005], [7.159, 3.387, 16.021], [10.206, 8.442, 17.003]]}, "run_times": ["melt and quench of 2 cells with the learned potential PET-MAD, 64 runs (164 atoms): 2,055 to 5,384 s each on 4 vCPUs (AMD EPYC, Intel Xeon).", "r²SCAN relaxation, 128 runs (164 atoms): 103 to 858 s each on 16 vCPUs (AMD EPYC, Intel Xeon).", "HSE06 single point, 4 runs (164 atoms): 388 to 704 s each on 16 vCPUs (AMD EPYC, Intel Xeon)."]}